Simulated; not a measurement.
{"formula": "C11H14N4O2", "space_group": "P1", "property": "electric field gradients and quadrupole couplings", "method": {"name": "r²SCAN+rVV10", "program": "dft", "known_error": "In our tests on 74 crystals, 83 quadrupole couplings of various elements lay typically 10% from the measured ones, and within 25% four times in five, though small ones can be far off."}, "notes": ["The gradients are for atoms at rest. Vzz is the tensor's principal value of largest size. A coupling is the size of eQVzz/h, for the isotope's tabulated quadrupole moment Q (Stone, IAEA, INDC(NDS)-0833, 2021). A site's number counts its element's sites in the structure's order.", "Our tests had no ²H, and no ¹⁴N in a molecule. Where water or a CH₃, NH₃ or NH₄ group turns, a measured coupling is an average, and can be far smaller.", "The remaining notes are on the crystal's structure and ground state.", "In a crystal of molecules, the gap in r²SCAN+rVV10 was typically 35 to 45% narrower than by G₀W₀ in our tests."], "caution": "Some of these results are doubtful; see the notes after them.", "structure": {"cell": {"a": 7.628, "b": 8.381, "c": 9.072, "alpha": 92.11, "beta": 107.35, "gamma": 90.48}, "sites": [["C", "1a", 0, 0, 0], ["C", "1a", -0.0102, 0.3442, 0.3106], ["C", "1a", 0.0221, 0.3963, 0.8741], ["C", "1a", 0.0429, 0.4857, 0.3953], ["C", "1a", 0.0723, 0.9057, 0.1445], ["C", "1a", 0.0859, 0.0514, 0.376], ["C", "1a", 0.087, 0.2265, 0.4076], ["C", "1a", 0.1824, 0.7648, 0.1195], ["C", "1a", 0.3588, 0.9484, 0.8098], ["C", "1a", 0.4453, 0.4115, 0.2779], ["C", "1a", 0.5089, 0.7224, 0.8596], ["C", "1a", 0.5229, 0.8873, 0.8969], ["C", "1a", 0.5166, 0.3981, 0.0597], ["C", "1a", 0.5337, 0.4964, 0.1927], ["C", "1a", 0.5783, 0.4297, 0.923], ["C", "1a", 0.5789, 0.8367, 0.5003], ["C", "1a", 0.6064, 0.9205, 0.3807], ["C", "1a", 0.6496, 0.5994, 0.9195], ["C", "1a", 0.7313, 0.3408, 0.6552], ["C", "1a", 0.7958, 0.9151, 0.4026], ["C", "1a", 0.8159, 0.4103, 0.818], ["C", "1a", 0.8944, 0.9785, 0.2981], ["H", "1a", 0.0041, 0.6075, 0.3693], ["H", "1a", 0.0632, 0.277, 0.8485], ["H", "1a", 0.0737, 0.4218, 0.9984], ["H", "1a", 0.0852, 0.4805, 0.8153], ["H", "1a", 0.1169, 0.0495, 0.9698], ["H", "1a", 0.0947, 0.6834, 0.0312], ["H", "1a", 0.1532, -0.0069, 0.4835], ["H", "1a", 0.1241, 0.8248, 0.656], ["H", "1a", 0.2324, 0.5258, 0.6216], ["H", "1a", 0.2358, 0.7021, 0.2262], ["H", "1a", 0.2967, 0.8035, 0.0795], ["H", "1a", 0.3089, 0.1845, 0.2243], ["H", "1a", 0.3097, 0.0691, 0.7998], ["H", "1a", 0.4198, 0.4385, 0.3867], ["H", "1a", 0.4672, 0.3981, 0.817], ["H", "1a", 0.4568, 0.8088, 0.5318], ["H", "1a", 0.5048, -0.0232, 0.2901], ["H", "1a", 0.5819, 0.3469, 0.6215], ["H", "1a", 0.636, 0.9528, 0.9762], ["H", "1a", 0.5983, 0.6129, 0.2226], ["H", "1a", 0.7355, 0.639, 0.035], ["H", "1a", 0.7685, 0.2156, 0.6497], ["H", "1a", 0.7706, 0.7166, 0.6779], ["H", "1a", 0.782, 0.4048, 0.5729], ["H", "1a", 0.807, 0.0666, 0.2255], ["H", "1a", 0.8954, 0.3298, 0.1955], ["H", "1a", 0.9147, 0.0986, 0.017], ["H", "1a", 0.9202, 0.9219, 0.904], ["O", "1a", 0.1846, 0.0115, 0.2668], ["O", "1a", 0.738, 0.3392, 0.9243], ["O", "1a", 0.7683, 0.5789, 0.8224], ["O", "1a", 0.9306, 0.8502, 0.2031], ["N", "1a", 0.1629, 0.4481, 0.5317], ["N", "1a", 0.1928, 0.2908, 0.5423], ["N", "1a", 0.2573, 0.824, 0.7291], ["N", "1a", 0.3455, 0.6848, 0.7575], ["N", "1a", 0.3848, 0.2735, 0.1972], ["N", "1a", 0.4252, 0.2621, 0.0633], ["N", "1a", 0.745, 0.7879, 0.5846], ["N", "1a", 0.8805, 0.8339, 0.528]], "relaxed_in": "r²SCAN+rVV10", "starting_structure": "a measured one from the Crystallography Open Database"}, "values": {"sites": {"C1": {"Vzz_1e21_V_per_m2": 0.55, "asymmetry": 0.27}, "C2": {"Vzz_1e21_V_per_m2": 1.56, "asymmetry": 0.39}, "C3": {"Vzz_1e21_V_per_m2": 0.75, "asymmetry": 0.14}, "C4": {"Vzz_1e21_V_per_m2": -2.48, "asymmetry": 0.16}, "C5": {"Vzz_1e21_V_per_m2": -4.05, "asymmetry": 0.96}, "C6": {"Vzz_1e21_V_per_m2": 3.98, "asymmetry": 0.16}, "C7": {"Vzz_1e21_V_per_m2": 1.16, "asymmetry": 1.0}, "C8": {"Vzz_1e21_V_per_m2": 0.73, "asymmetry": 0.12}, "C9": {"Vzz_1e21_V_per_m2": -2.69, "asymmetry": 0.27}, "C10": {"Vzz_1e21_V_per_m2": -2.28, "asymmetry": 0.08}, "C11": {"Vzz_1e21_V_per_m2": -1.55, "asymmetry": 0.74}, "C12": {"Vzz_1e21_V_per_m2": 1.62, "asymmetry": 0.32}, "C13": {"Vzz_1e21_V_per_m2": -1.13, "asymmetry": 0.91}, "C14": {"Vzz_1e21_V_per_m2": 1.35, "asymmetry": 0.24}, "C15": {"Vzz_1e21_V_per_m2": 3.77, "asymmetry": 0.2}, "C16": {"Vzz_1e21_V_per_m2": -2.42, "asymmetry": 0.17}, "C17": {"Vzz_1e21_V_per_m2": 1.71, "asymmetry": 0.3}, "C18": {"Vzz_1e21_V_per_m2": 4.0, "asymmetry": 0.29}, "C19": {"Vzz_1e21_V_per_m2": 0.6, "asymmetry": 0.14}, "C20": {"Vzz_1e21_V_per_m2": -1.56, "asymmetry": 0.63}, "C21": {"Vzz_1e21_V_per_m2": -4.08, "asymmetry": 0.98}, "C22": {"Vzz_1e21_V_per_m2": 3.62, "asymmetry": 0.21}, "H1": {"Vzz_1e21_V_per_m2": 2.86, "asymmetry": 0.08, "isotope": "2H", "quadrupole_coupling_size_MHz": 0.197, "highest_NQR_line_MHz": 0.152}, "H2": {"Vzz_1e21_V_per_m2": 2.87, "asymmetry": 0.03, "isotope": "2H", "quadrupole_coupling_size_MHz": 0.198, "highest_NQR_line_MHz": 0.15}, "H3": {"Vzz_1e21_V_per_m2": 2.8, "asymmetry": 0.02, "isotope": "2H", "quadrupole_coupling_size_MHz": 0.193, "highest_NQR_line_MHz": 0.146}, "H4": {"Vzz_1e21_V_per_m2": 2.81, "asymmetry": 0.03, "isotope": "2H", "quadrupole_coupling_size_MHz": 0.194, "highest_NQR_line_MHz": 0.147}, "H5": {"Vzz_1e21_V_per_m2": 2.77, "asymmetry": 0.03, "isotope": "2H", "quadrupole_coupling_size_MHz": 0.191, "highest_NQR_line_MHz": 0.145}, "H6": {"Vzz_1e21_V_per_m2": 2.8, "asymmetry": 0.03, "isotope": "2H", "quadrupole_coupling_size_MHz": 0.194, "highest_NQR_line_MHz": 0.147}, "H7": {"Vzz_1e21_V_per_m2": 2.69, "asymmetry": 0.05, "isotope": "2H", "quadrupole_coupling_size_MHz": 0.186, "highest_NQR_line_MHz": 0.142}, "H8": {"Vzz_1e21_V_per_m2": 2.53, "asymmetry": 0.19, "isotope": "2H", "quadrupole_coupling_size_MHz": 0.175, "highest_NQR_line_MHz": 0.139}, "H9": {"Vzz_1e21_V_per_m2": 2.52, "asymmetry": 0.21, "isotope": "2H", "quadrupole_coupling_size_MHz": 0.174, "highest_NQR_line_MHz": 0.14}, "H10": {"Vzz_1e21_V_per_m2": 2.84, "asymmetry": 0.03, "isotope": "2H", "quadrupole_coupling_size_MHz": 0.197, "highest_NQR_line_MHz": 0.149}, "H11": {"Vzz_1e21_V_per_m2": 2.78, "asymmetry": 0.03, "isotope": "2H", "quadrupole_coupling_size_MHz": 0.192, "highest_NQR_line_MHz": 0.146}, "H12": {"Vzz_1e21_V_per_m2": 2.97, "asymmetry": 0.18, "isotope": "2H", "quadrupole_coupling_size_MHz": 0.205, "highest_NQR_line_MHz": 0.163}, "H13": {"Vzz_1e21_V_per_m2": 2.89, "asymmetry": 0.07, "isotope": "2H", "quadrupole_coupling_size_MHz": 0.199, "highest_NQR_line_MHz": 0.153}, "H14": {"Vzz_1e21_V_per_m2": 2.98, "asymmetry": 0.08, "isotope": "2H", "quadrupole_coupling_size_MHz": 0.206, "highest_NQR_line_MHz": 0.158}, "H15": {"Vzz_1e21_V_per_m2": 2.57, "asymmetry": 0.04, "isotope": "2H", "quadrupole_coupling_size_MHz": 0.178, "highest_NQR_line_MHz": 0.135}, "H16": {"Vzz_1e21_V_per_m2": 2.96, "asymmetry": 0.07, "isotope": "2H", "quadrupole_coupling_size_MHz": 0.204, "highest_NQR_line_MHz": 0.157}, "H17": {"Vzz_1e21_V_per_m2": 3.05, "asymmetry": 0.05, "isotope": "2H", "quadrupole_coupling_size_MHz": 0.211, "highest_NQR_line_MHz": 0.161}, "H18": {"Vzz_1e21_V_per_m2": 2.79, "asymmetry": 0.04, "isotope": "2H", "quadrupole_coupling_size_MHz": 0.193, "highest_NQR_line_MHz": 0.147}, "H19": {"Vzz_1e21_V_per_m2": 3.06, "asymmetry": 0.05, "isotope": "2H", "quadrupole_coupling_size_MHz": 0.212, "highest_NQR_line_MHz": 0.161}, "H20": {"Vzz_1e21_V_per_m2": 2.99, "asymmetry": 0.07, "isotope": "2H", "quadrupole_coupling_size_MHz": 0.207, "highest_NQR_line_MHz": 0.159}, "H21": {"Vzz_1e21_V_per_m2": 2.55, "asymmetry": 0.05, "isotope": "2H", "quadrupole_coupling_size_MHz": 0.176, "highest_NQR_line_MHz": 0.134}, "H22": {"Vzz_1e21_V_per_m2": 2.8, "asymmetry": 0.03, "isotope": "2H", "quadrupole_coupling_size_MHz": 0.193, "highest_NQR_line_MHz": 0.147}, "H23": {"Vzz_1e21_V_per_m2": 2.83, "asymmetry": 0.18, "isotope": "2H", "quadrupole_coupling_size_MHz": 0.196, "highest_NQR_line_MHz": 0.156}, "H24": {"Vzz_1e21_V_per_m2": 2.77, "asymmetry": 0.03, "isotope": "2H", "quadrupole_coupling_size_MHz": 0.192, "highest_NQR_line_MHz": 0.145}, "H25": {"Vzz_1e21_V_per_m2": 2.55, "asymmetry": 0.03, "isotope": "2H", "quadrupole_coupling_size_MHz": 0.176, "highest_NQR_line_MHz": 0.133}, "H26": {"Vzz_1e21_V_per_m2": 2.91, "asymmetry": 0.08, "isotope": "2H", "quadrupole_coupling_size_MHz": 0.201, "highest_NQR_line_MHz": 0.154}, "H27": {"Vzz_1e21_V_per_m2": 2.75, "asymmetry": 0.03, "isotope": "2H", "quadrupole_coupling_size_MHz": 0.19, "highest_NQR_line_MHz": 0.144}, "H28": {"Vzz_1e21_V_per_m2": 2.81, "asymmetry": 0.02, "isotope": "2H", "quadrupole_coupling_size_MHz": 0.194, "highest_NQR_line_MHz": 0.147}, "O1": {"Vzz_1e21_V_per_m2": -18.8, "asymmetry": 0.89, "isotope": "17O", "quadrupole_coupling_size_MHz": 11.7, "highest_NQR_line_MHz": 3.14}, "O2": {"Vzz_1e21_V_per_m2": -19.0, "asymmetry": 0.84, "isotope": "17O", "quadrupole_coupling_size_MHz": 11.8, "highest_NQR_line_MHz": 3.19}, "O3": {"Vzz_1e21_V_per_m2": -19.3, "asymmetry": 0.83, "isotope": "17O", "quadrupole_coupling_size_MHz": 12.0, "highest_NQR_line_MHz": 3.25}, "O4": {"Vzz_1e21_V_per_m2": -18.6, "asymmetry": 0.86, "isotope": "17O", "quadrupole_coupling_size_MHz": 11.5, "highest_NQR_line_MHz": 3.11}, "N1": {"Vzz_1e21_V_per_m2": 5.35, "asymmetry": 0.82, "Vzz_axis": "at 74° to the line to its nearest atom, an H", "isotope": "14N", "quadrupole_coupling_size_MHz": 2.64, "highest_NQR_line_MHz": 2.52}, "N2": {"Vzz_1e21_V_per_m2": -8.58, "asymmetry": 0.71, "Vzz_axis": "at 36° to its shortest bond (to C)", "isotope": "14N", "quadrupole_coupling_size_MHz": 4.24, "highest_NQR_line_MHz": 3.93}, "N3": {"Vzz_1e21_V_per_m2": 5.5, "asymmetry": 0.85, "Vzz_axis": "towards a neighbouring N", "isotope": "14N", "quadrupole_coupling_size_MHz": 2.72, "highest_NQR_line_MHz": 2.62}, "N4": {"Vzz_1e21_V_per_m2": -7.75, "asymmetry": 0.98, "isotope": "14N", "quadrupole_coupling_size_MHz": 3.83, "highest_NQR_line_MHz": 3.82}, "N5": {"Vzz_1e21_V_per_m2": -5.26, "asymmetry": 0.97, "Vzz_axis": "at 90° to the line to its nearest atom, an H", "isotope": "14N", "quadrupole_coupling_size_MHz": 2.6, "highest_NQR_line_MHz": 2.58}, "N6": {"Vzz_1e21_V_per_m2": -8.56, "asymmetry": 0.77, "Vzz_axis": "at 36° to its shortest bond (to C)", "isotope": "14N", "quadrupole_coupling_size_MHz": 4.23, "highest_NQR_line_MHz": 3.98}, "N7": {"Vzz_1e21_V_per_m2": 5.52, "asymmetry": 0.88, "Vzz_axis": "towards a neighbouring N", "isotope": "14N", "quadrupole_coupling_size_MHz": 2.73, "highest_NQR_line_MHz": 2.64}, "N8": {"Vzz_1e21_V_per_m2": 7.67, "asymmetry": 0.98, "isotope": "14N", "quadrupole_coupling_size_MHz": 3.79, "highest_NQR_line_MHz": 3.77}}}, "ground_state": {"method": "r²SCAN+rVV10", "program": "dft", "energy_above_hull_meV_per_atom": 237, "magnetic_order": "none"}, "notes_on_the_results": {"notes": ["By Löwdin's projections, N2's p orbital along the axis of Vzz holds 1.54 electrons, and the two across it 1.13 each on average; N4's p orbital along the axis of Vzz holds 1.50 electrons, and the two across it 1.16 each on average; N6's p orbital along the axis of Vzz holds 1.54 electrons, and the two across it 1.13 each on average. These counts move charge from anions to cations, so they compare only between sites with like neighbours, and to about 0.03 electron. In our tests such counts followed large changes of a gradient, but not always those of about 10%.", "Where the asymmetry is near 1, Vzz's sign and axis say little."]}, "run_times": {"this_property": ["r²SCAN+rVV10 single point with electric field gradients (62 atoms, 72 k-points): 38 s on 16 vCPUs (AMD EPYC).", "r²SCAN+rVV10 single point (62 atoms, 72 k-points): 57 s on 16 vCPUs (AMD EPYC).", "Together these used 25 vCPU-minutes."]}}